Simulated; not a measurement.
{"formula": "SrAs2O6", "space_group": "P-31m", "property": "point defect", "of": {"defect": "Si on As's site"}, "method": {"name": "r²SCAN supercell at one k-point, searched from several starting structures in PBEsol, corrected for its size, and set against HSE06's band edges", "program": "VASP 6.6.1, with our DFT code for the band edges and the permittivity, and pydefect 0.10.1 for the correction", "known_error": "Twenty-four acceptors' levels were 0.26 eV from measured ones on average, and mostly too deep, and localised holes were up to 0.8 eV too deep; formation energies were 0.5 eV off for Schottky and Frenkel pairs, nearly all in halides, and a like calculation of neutral oxygen vacancies was 0.8 eV off."}, "notes": ["Charges from +3 to −1 were calculated, in a supercell of 72 atoms whose images lie 9.7 Å apart. There, at one mean-value k-point, away from Γ, VASP relaxed 15 defect structures with PBEsol, and then, with r²SCAN, the best at each charge that the defect held. A relaxation stops, often at its first step in the second functional, once it is predicted to gain under 4 meV more in the first or 8 meV in the second, and that gain is counted. One that runs out of steps may have up to 50 meV left. The size correction (after Kumagai and Oba) uses a static permittivity of 6.9 to 11.0 by axis.", "Each charge's spin was chosen at a k-point that splits degenerate levels, and in PBEsol unless another came close there, so a higher one may be the true one. Only the nearest neighbours are listed, so longer bonds may be left out. HSE06 often makes so wide a gap too narrow, by a few tenths of an eV or, in the widest, by over 2 eV, so levels may lie further from one edge or both than is given, and one just inside the true gap may be missed. The edges' error also passes into the formation energies of charged states, and of those with a shallow or localised carrier.", "The remaining notes are on the crystal's structure and ground state.", "The gap in r²SCAN is typically 20 to 30% too narrow, by our tests."], "caution": "Some of these results are doubtful; see the notes after them.", "structure": {"cell": {"a": 4.871, "c": 5.461}, "sites": [["Sr", "1a", 0, 0, 0], ["As", "2d", "1/3", "2/3", 0.5], ["O", "6k", 0.3829, 0, 0.31]], "relaxed_in": "r²SCAN", "starting_structure": "a calculated one from the Materials Project"}, "values": {"host_band_gap_eV": 5.59, "stable_charges": [1, 0, -1], "transition_levels": [{"charges": "+1/0", "above_valence_band_eV": null, "below_conduction_band_eV": null}, {"charges": "0/-1", "above_valence_band_eV": 1.92, "below_conduction_band_eV": 3.67, "kind": "hole localised at the defect"}], "formation_energy_with_fermi_level_at_valence_band_top_eV": {"+1": null, "0": 2.16, "-1": 4.08}, "formation_energy_with_fermi_level_in_mid_gap_eV": 1.29, "growth_for_these_energies": {"favours_the_defect": "most", "chemical_potentials_from_elements_at_0_K_eV": {"Si": -6.86, "As": -2.11}, "in_equilibrium_with": ["O₂ gas at 1000 K and 1 bar", "solid SiO₂ from the Materials Project", "solid Sr₃(AsO₄)₂ from the Materials Project"]}, "unpaired_electrons": {"+1": 2, "0": 1, "-1": 0}, "capture_of_a_carrier": {"charge_before": 0, "captures": "electron", "zero_phonon_line_eV": 3.67, "relaxation_energy_eV": 1.33, "mean_phonon_energy_meV": 65, "huang_rhys_factor": 20.6, "classical_barrier_to_nonradiative_capture_eV": 1.03, "emission_peak_if_radiative_eV": 2.34, "emission_width_at_300_K_eV": 0.75}}, "ground_state": {"method": "r²SCAN", "program": "our DFT code", "energy_above_hull_meV_per_atom": 0, "magnetic_order": "none"}, "notes_on_the_results": {"notes": ["Aligned by the mean electrostatic potential, HSE06's valence-band top lies 0.84 eV below r²SCAN's, and its conduction-band bottom 0.38 eV above r²SCAN's, whose gap is 4.37 eV with the supercell's settings. Unless it is said below, a deep level stays put while those edges move, so its depth changes by that edge's shift.", "At the level (0/−1) the hole is localised on a single O (one with 1 As, 1 Si and 1 Sr neighbours). Its energy is taken from the orbital that it empties, in the distorted cell with that orbital filled, since r²SCAN would spread it out, and moves with the valence-band top from r²SCAN to HSE06.", "At a charge of −1, it has 6 O at 1.79 Å, where As had 6 O at 1.84 Å. At a charge of +1, with two unpaired electrons and 79% of the atoms' spin on six O, it has 6 O at 1.78 Å, where As had 6 O at 1.84 Å. At a charge of 0 the defect has the localised hole. 72% of its orbital is on one O, with 16% on another O nearby. The first O's bond to Si, of 1.79 Å, lengthens by 0.06 Å, its bond to As, of 1.81 Å, lengthens by 0.14 Å, and its bond to Sr, of 2.47 Å, lengthens by 0.12 Å.", "At a charge of 0 the defect can capture an electron from the conduction-band bottom, which frees 3.67 eV. The atoms then move, by 2.7 amu^½ Å in mass-weighted distance, and give 1.33 eV to phonons, so the emission peaks at 2.34 eV. Of that relaxation, 0.44 eV is the correction for the cell's size, mostly for the ions' polarisation beyond it. The motion and its forces are only those within the cell. By the forces that set off that motion, the phonons' mean energy is 65 meV, and so the Huang–Rhys factor is 21. That makes the band 0.69 eV wide at half its height in the cold, and 0.75 eV at 300 K. The two states' parabolas cross 1.0 eV up, which is the classical barrier to capture without light. Any error in HSE06's gap passes into these energies. Stiff modes rule the phonons' mean energy, so the Huang–Rhys factor is a lower bound. The electron is taken from its band's edge, though by this method it first traps itself in this crystal, by 0.39 eV, which would lower the zero-phonon line by as much. In our tests in GaN, this method's emission peaks were 0.15 to 0.9 eV too low.", "At a charge of +1 the second hole comes out 1.66 eV less deep than the first, but from plain r²SCAN, which tends to spread such carriers. So that charge may well lie lower, and its energy and levels aren't settled. By this method a hole also traps itself in the perfect crystal, by 0.89 eV, so no more than the rest of its depth binds it to the defect.", "These numbers aren't settled, and are only for information. With the Fermi level at the valence-band top, the formation energy came out at 1.90 eV at a charge of +1. Counted from the valence-band top, the runs put the level (+1/0) at 0.26 eV.", "O₂ is taken as no richer than at 1000 K and 1 bar, and all else is at 0 K. With the Fermi level less than 1.51 eV below the conduction-band bottom its energy is below zero, so it would form until it had pushed the Fermi level back.", "Another form of this crystal is 1 meV per atom lower, so this one may be unstable to a distortion that this supercell can't hold."]}, "run_times": {"this_property": ["Our DFT code, r²SCAN single point (9 atoms, 96 k-points): 3 s on 4 vCPUs (AMD EPYC 9R45).", "Our DFT code, HSE06 single point with band energies (9 atoms, 4×4×4 k-mesh, bands at 5 k-points): 32 s on 16 vCPUs (Intel Xeon).", "Our DFT code, r²SCAN single point with band energies (9 atoms, 6×6×6 k-mesh, bands at 4 k-points): 6 s on 4 vCPUs (Intel Xeon).", "Our DFT code, r²SCAN DFPT Γ-point phonons, permittivity and Born charges with their ground state (9 atoms, 96 k-points, further k-points of its own for the field's response): 12 s on 16 vCPUs (AMD EPYC).", "pydefect, finite-size charge corrections, 24 runs: 2 to 3 s each on 4 vCPUs (Intel Xeon), summing to 52 s.", "Its runs, timed or not, include those on the perfect crystal, and any on an element, but not those behind its hull of competing phases."]}}